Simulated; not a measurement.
{"formula": "C20H12FIO2S", "space_group": "P-1", "property": "Bader charges", "method": {"name": "r²SCAN+rVV10, with Bader's analysis of the density", "program": "our DFT code", "known_error": "In our tests on over 100 crystals, our DFT code's and VASP's mean charges of an element differed by 0.01 e in the median, and by about 0.3 e at most, in perchlorates, where our DFT code's match a calculation with all the electrons."}, "notes": ["Sites are numbered by element in the order of the structure's list, and are given only where an element's atoms differ by 0.05 e or more.", "A Bader charge is not an oxidation state: in a salt it's usually smaller, and in an alloy it also counts how the atoms share the space.", "Our own script averages the atoms' charges, and gives any maximum of the density on a bond between two like atoms of a non-metal or metalloid to those atoms.", "The values leave out spin–orbit coupling.", "The remaining notes are on the crystal's structure and ground state.", "In a crystal of molecules, the gap in r²SCAN+rVV10 was typically 35 to 45% narrower than by G₀W₀ in our tests."], "values": {"mean_charges_e": {"C": 0.04, "H": 0.08, "O": -1.24, "S": 1.4, "I": 0.09, "F": -0.69}, "charges_of_unlike_sites_e": {"C1": -0.04, "C2": -0.03, "C3": 0.01, "C4": -0.01, "C5": 0.49, "C6": -0.03, "C7": -0.03, "C8": 0.02, "C9": 0.02, "C10": 0.03, "C11": 0.47, "C12": 0.46, "C13": -0.03, "C14": -0.22, "C15": -0.03, "C16": 0.01, "C17": -0.17, "C18": 0.01, "C19": -0.26, "C20": 0.04, "O1": -1.15, "O2": -1.34}, "mean_basin_volumes_Å3": {"C": 10.5, "H": 6.5, "O": 16.0, "S": 14.0, "I": 50.2, "F": 16.1}}, "structure": {"cell": {"a": 8.127, "b": 9.778, "c": 11.619, "alpha": 102.29, "beta": 91.59, "gamma": 112.49}, "sites": [["C", "2i", -0.0006, 0.1727, 0.1943], ["C", "2i", 0.0037, 0.7833, 0.6838], ["C", "2i", 0.0192, 0.6508, 0.3147], ["C", "2i", 0.0799, 0.5793, 0.2194], ["C", "2i", 0.0803, 0.8081, 0.3424], ["C", "2i", 0.1415, 0.8414, 0.8844], ["C", "2i", 0.1478, 0.7538, 0.6404], ["C", "2i", 0.2017, 0.8966, 0.2793], ["C", "2i", 0.2007, 0.6647, 0.1521], ["C", "2i", 0.2224, 0.2264, 0.8844], ["C", "2i", 0.2579, 0.5872, 0.0507], ["C", "2i", 0.2564, 0.3776, 0.9328], ["C", "2i", 0.2615, 0.8242, 0.1846], ["C", "2i", 0.2828, 0.8086, 0.8397], ["C", "2i", 0.2887, 0.7665, 0.7184], ["C", "2i", 0.2907, 0.1938, 0.7785], ["C", "2i", 0.3568, 0.6319, 0.9608], ["C", "2i", 0.3576, 0.4971, 0.8827], ["C", "2i", 0.3893, 0.3118, 0.7263], ["C", "2i", 0.4279, 0.4643, 0.7766], ["H", "2i", 0.0329, 0.4564, 0.1967], ["H", "2i", 0.0764, 0.4146, 0.6342], ["H", "2i", 0.1054, 0.2266, 0.3777], ["H", "2i", 0.1125, 0.1508, 0.1609], ["H", "2i", 0.1407, 0.8759, 0.9795], ["H", "2i", 0.1513, 0.721, 0.5456], ["H", "2i", 0.1459, 0.1373, 0.9265], ["H", "2i", 0.2471, 1.0196, 0.3032], ["H", "2i", 0.2649, 0.0767, 0.7356], ["H", "2i", 0.3571, 0.8941, 0.1362], ["H", "2i", 0.4026, 0.7444, 0.6871], ["H", "2i", 0.508, 0.5539, 0.7362], ["O", "2i", 0.1966, 0.4318, 0.0336], ["O", "2i", 0.3868, 0.1769, 0.13], ["S", "2i", 0.4615, 0.819, 0.9409], ["I", "2i", 0.4756, 0.2523, 0.5613], ["F", "2i", 0.0196, 0.8774, 0.4334]], "relaxed_in": "r²SCAN+rVV10", "starting_structure": "a measured one from the Crystallography Open Database"}, "ground_state": {"method": "r²SCAN+rVV10", "program": "our DFT code", "energy_above_hull_meV_per_atom": 267, "magnetic_order": "none"}, "notes_on_the_results": {"notes": ["The basins leave out 3% of the cell, where the density is under 0.001 electrons per bohr³."]}, "run_times": {"this_property": ["Our DFT code, r²SCAN+rVV10 single point with Bader charges (74 atoms, 60 k-points): 1.8 min on 16 vCPUs (Intel Xeon)."]}}